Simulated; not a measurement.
{"formula": "Ag2(NO3)Cl", "space_group": "Pnma", "property": "relaxed structure and formation energy", "method": {"name": "r²SCAN", "program": "dft", "known_error": "On oxides and halides in our tests, it missed measured formation enthalpies by 0.07 eV per atom and volumes by 1% on average. Its competing phases and elements may have used any of our builds. Put on one zero, their energies agreed within 0.13 meV per atom in nine of ten, but about one magnetic run in fifty ended in another state."}, "notes": ["A learned potential took the relaxation's first steps, and DFT finished it. No distortion of lower symmetry was looked for, except any that an order of spins or orbitals brings, so the crystal may be unstable against one.", "The hull is built from a list of measured and predicted phases of these elements, in the same method. Most of those were relaxed by a learned potential and then loosely by DFT, which in a few left the potential's cell as it was.", "In our tests the cohesive energies of 22 transition metals missed by 0.4 eV per atom on average, and a compound carries its elements' errors in proportion.", "A label such as Ag1 counts that element's sites, in the structure's order.", "The formation energy is relative to fcc Ag, N₂ molecules, Cl₂ molecules and O₂ molecules.", "Our list of phases has no other structure of this formula, so none was compared.", "r²SCAN puts Cu's and Ag's filled d levels too high, so such a compound's gap is typically 0.8 to 1.5 eV too narrow, and can close."], "structure": {"cell": {"a": 6.508, "b": 5.068, "c": 12.649}, "sites": [["Ag", "4c", 0.1423, 0.25, 0.2495], ["Ag", "4c", 0.2429, 0.25, 0.969], ["N", "4c", 0.1476, 0.25, 0.6478], ["Cl", "4c", 0.3932, 0.25, 0.4113], ["O", "4c", 0.2968, 0.25, 0.7101], ["O", "8d", 0.0709, 0.036, 0.6165]], "relaxed_in": "r²SCAN", "before_relaxation": {"source": "a measured one from the Crystallography Open Database", "space_group": "Pnma", "cell": {"a": 6.657, "b": 5.111, "c": 12.489}, "sites": [["Ag", "4c", 0.1454, 0.25, 0.2456], ["Ag", "4c", 0.2328, 0.25, 0.9634], ["N", "4c", 0.1452, 0.25, 0.6478], ["Cl", "4c", 0.3892, 0.25, 0.4113], ["O", "4c", 0.2923, 0.25, 0.7088], ["O", "8d", 0.0713, 0.0399, 0.6181]]}}, "values": {"formation_energy_eV_per_atom": -0.397, "energy_above_hull_meV_per_atom": 1, "cohesive_energy_eV_per_atom": 3.3, "band_gap_eV": 2.11, "gap_is_direct": false, "least_direct_gap_eV": 2.51, "density_g_per_cm3": 4.99, "volume_Å3_per_atom": 14.9, "magnetic_order": "none", "dimensions_of_bonding": 3, "is_polar": false, "nearest_neighbours_Å": {"N–O": 1.25, "Ag–Cl": 2.6, "Ag–O": 2.61}, "neighbours": {"Ag1": "2 Cl at 2.60 and 2.62 Å and 6 O (2 at 2.61, 2 at 2.63 and 2 at 2.90 Å) [distorted AgCl₂O₆ hexagonal bipyramid]", "Ag2": "4 O (2 at 2.63 and 2 at 2.65 Å) and 3 Cl (1 at 2.73 and 2 at 2.78 Å)", "N": "3 O (1 at 1.25 and 2 at 1.26 Å)", "Cl": "5 Ag at 2.60 to 2.78 Å", "O1": "1 N at 1.25 Å and 2 Ag at 2.61 Å", "O2": "1 N at 1.26 Å and 4 Ag (2 at 2.63, 1 at 2.65 and 1 at 2.90 Å)"}, "shortest_distances_of_other_pairs_Å": {"Ag–N": 3.02, "Ag–Ag": 3.25}, "lowest_mixture_of_other_formulas": [{"formula": "AgNO3", "space_group": "Pbca", "share_of_atoms": 0.714, "formation_energy_eV_per_atom": -0.3, "structure_is_from": "the Materials Project"}, {"formula": "AgCl", "space_group": "Fm-3m", "share_of_atoms": 0.286, "formation_energy_eV_per_atom": -0.642, "structure_is_from": "the Materials Project"}], "energy_above_that_mixture_meV_per_atom": 1}, "measured": ["Measured at an unlisted temperature: a = 6.657 Å, b = 5.111 Å and c = 12.489 Å (Persson, Acta Crystallographica B, 1979; COD 2105361). The relaxed volume is 1.8% smaller. In the measured cell, the relaxed fractional coordinates put every atom within 0.10 Å of its measured place.", "Measured: volume 15.18 Å³/atom (diffraction)."], "notes_on_the_results": {"notes": ["Through its 2 Cl and 6 O, Ag1 shares faces with 3 Ag, edges with 3 Ag and 2 N, and corners with 7 Ag and 2 N. Through its 3 Cl and 4 O, Ag2 shares a face with 1 Ag, edges with 7 Ag and 1 N, and corners with 7 Ag and 2 N. Through its 3 O, N shares edges with 3 Ag, and corners with 4 Ag.", "No moments survive from a start with parallel spins.", "The band gap is indirect, from a point near k = (0, 0.43, 0) to a point near k = (0.4, 0, 0). The least direct gap lies at a point near k = (0.15, 0, 0). Here k is in the reciprocal axes of the conventional cell."]}, "run_times": {"relaxation_and_ground_state": ["r²SCAN single point (28 atoms, 24 k-points, spin-polarised): 32 s on 4 vCPUs (AMD EPYC).", "r²SCAN relaxation, 2 runs (28 atoms): 16 s (108 k-points, 2 steps) and 21 s (24 k-points, 9 steps) on 16 vCPUs (AMD EPYC).", "r²SCAN single point with band energies, 2 runs (28 atoms, 24 k-points): 10 s (bands at 25 k-points) and 19 s (bands at 59 k-points) on 16 vCPUs (AMD EPYC).", "Together these used 20 vCPU-minutes."]}}